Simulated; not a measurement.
{"formula": "Fe3PdP8", "space_group": "P2/m", "property": "band gap", "method": {"name": "HSE06, without phonons or spin–orbit coupling", "program": "dft", "known_error": "In our tests HSE06 closed several narrow gaps, of up to 0.3 eV, and an optical one of 0.75 eV. A zero can also be false where the real crystal has a lower symmetry."}, "notes": ["The run keeps the crystal's symmetry, so it could miss a gap that needs orbitals or charges to order.", "The remaining notes are on the crystal's structure and ground state.", "r²SCAN puts the magnetic metals Cr, Fe and Co too low in energy beside many of their compounds, so one that has been made can seem unstable, most of all where that element is among its competing phases.", "r²SCAN can give a metal moments that are too large, or that the real one lacks, and can choose the wrong order."], "caution": "The crystal's structure or ground state is in some doubt; see the notes after the results.", "structure": {"cell": {"a": 4.957, "b": 2.85, "c": 11.401, "beta": 90.21}, "sites": [["Fe", "1a", 0, 0, 0], ["Fe", "2n", 0.4946, 0.5, 0.7533], ["Pd", "1c", 0, 0, 0.5], ["P", "2m", 0.1733, 0, 0.6981], ["P", "2m", 0.1808, 0, 0.1814], ["P", "2n", 0.3254, 0.5, 0.9363], ["P", "2n", 0.3519, 0.5, 0.4279]], "relaxed_in": "r²SCAN", "starting_structure": "a guess, made by putting other elements into a structure that a learned potential had relaxed, and scaling its cell"}, "values": {"band_gap_eV": 0.0, "sizes_of_the_largest_moments_within_atomic_spheres_μB": {"Fe": 0.8}}, "ground_state": {"method": "r²SCAN", "program": "dft", "energy_above_hull_meV_per_atom": 60, "band_gap_eV": 0.0, "magnetic_order": "ferromagnetic", "kind_of_order_is_decided_in_this_method": false}, "notes_on_the_results": {"notes": ["Neither spin has a gap at the Fermi level in HSE06.", "The remaining notes are on the crystal's structure and ground state.", "The magnetic order is undecided, since the lowest states are too close to rank with confidence."]}, "run_times": {"this_property": ["HSE06 single point with band energies (12 atoms, 120 k-points, bands at 10 k-points, spin-polarised): 69 s on 16 vCPUs (AMD EPYC).", "HSE06 single point (12 atoms, 120 k-points, spin-polarised): 62 s on 16 vCPUs (AMD EPYC).", "Together these used 35 vCPU-minutes."]}}